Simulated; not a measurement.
{"formula": "C26H10F2N4Se2", "space_group": "P-1", "property": "relaxed structure and formation energy", "method": {"name": "r²SCAN+rVV10", "program": "dft", "known_error": "On molecular and organic crystals with hydrogen in our tests, none with a Hubbard U, it put 14 formation energies 0.1 eV per atom below their measured enthalpies, and made volumes 5% too small, on average. Its competing phases and elements may have used any of our builds. Put on one zero, their energies agreed within 0.13 meV per atom in nine of ten, but about one magnetic run in fifty ended in another state."}, "notes": ["The hull is built from a list of measured and predicted phases of these elements, in the same method. Most of those were relaxed by a learned potential and then loosely by DFT, which in a few left the potential's cell as it was.", "The formation energy leaves out zero-point energy, which matters with so much hydrogen.", "The cohesive energy is relative to free atoms, and not to free molecules.", "An organic compound can lie far above the hull and still keep, since its bonds change only over high barriers.", "The groups are judged by their atoms' distances, and leave out bonds to metals.", "A label such as C1 counts that element's sites, in the structure's order.", "Our list of phases has no other structure of this formula, so none was compared."], "caution": "Some of these results are doubtful; see the notes after them.", "structure": {"cell": {"a": 6.942, "b": 7.843, "c": 9.097, "alpha": 80.69, "beta": 89.21, "gamma": 87.6}, "sites": [["C", "2i", 0.0055, 0.4489, 0.3576], ["C", "2i", 0.0477, 0.6619, 0.5203], ["C", "2i", 0.0574, 0.6196, 0.3726], ["C", "2i", 0.1159, 0.737, 0.25], ["C", "2i", 0.1312, 0.6901, 0.1062], ["C", "2i", 0.1661, 0.9092, 0.2549], ["C", "2i", 0.2982, 0.0326, 0.7414], ["C", "2i", 0.3061, 0.0993, 0.8749], ["C", "2i", 0.3496, 0.1312, 0.608], ["C", "2i", 0.364, 0.2659, 0.8778], ["C", "2i", 0.4127, 0.2991, 0.6076], ["C", "2i", 0.4173, 0.3654, 0.744], ["C", "2i", 0.4736, 0.4207, 0.4846], ["H", "2i", 0.0065, 0.4076, 0.2494], ["H", "2i", 0.2486, 0.9033, 0.7442], ["H", "2i", 0.2651, 0.0203, 0.9783], ["H", "2i", 0.3405, 0.0816, 0.5037], ["H", "2i", 0.3647, 0.3166, 0.9817], ["N", "2i", 0.1479, 0.6564, 0.9871], ["N", "2i", 0.2089, 0.0516, 0.248], ["Se", "2i", 0.5, 0.4053, 0.281], ["F", "2i", 0.0966, 0.8207, 0.5357]], "relaxed_in": "r²SCAN+rVV10", "before_relaxation": {"source": "a measured one from the Crystallography Open Database", "space_group": "P-1", "cell": {"a": 7.191, "b": 8.039, "c": 9.156, "alpha": 80.96, "beta": 89.23, "gamma": 88.73}, "sites": [["C", "2i", 0.0036, 0.4509, 0.3593], ["C", "2i", 0.0482, 0.6576, 0.5233], ["C", "2i", 0.0557, 0.6179, 0.3744], ["C", "2i", 0.1128, 0.7337, 0.2558], ["C", "2i", 0.1254, 0.6881, 0.1087], ["C", "2i", 0.1663, 0.9059, 0.2592], ["C", "2i", 0.3038, 0.0422, 0.7445], ["C", "2i", 0.3136, 0.1101, 0.8751], ["C", "2i", 0.3529, 0.1372, 0.6127], ["C", "2i", 0.3662, 0.2721, 0.8746], ["C", "2i", 0.4143, 0.3039, 0.61], ["C", "2i", 0.4182, 0.3685, 0.7439], ["C", "2i", 0.4733, 0.422, 0.4865], ["H", "2i", 0.006, 0.4179, 0.2663], ["H", "2i", 0.264, 0.9325, 0.7468], ["H", "2i", 0.2836, 0.0435, 0.9645], ["H", "2i", 0.3461, 0.0925, 0.5253], ["H", "2i", 0.3669, 0.3168, 0.9623], ["N", "2i", 0.1404, 0.6585, 0.9917], ["N", "2i", 0.2079, 0.0427, 0.2539], ["Se", "2i", 0.498, 0.4052, 0.2835], ["F", "2i", 0.0969, 0.8136, 0.54]]}}, "values": {"formation_energy_eV_per_atom": 0.106, "energy_above_hull_meV_per_atom": 394, "cohesive_energy_eV_per_atom": 5.58, "band_gap_eV": 0.41, "gap_is_direct": false, "least_direct_gap_eV": 0.48, "density_g_per_cm3": 1.95, "volume_Å3_per_atom": 11.1, "magnetic_order": "none", "covalent_groups_of_non_metals_per_formula_unit": {"C12H2F2N4": 1, "C14H8Se2": 1}, "dimensions_of_bonding": 0, "is_polar": false, "nearest_neighbours_Å": {"C–H": 1.08, "C–N": 1.16, "C–F": 1.33, "C–C": 1.35, "C–Se": 1.88}, "neighbours": {"C1, C7, C8, C9 and C10": "1 H at 1.08 to 1.09 Å and 2 C at 1.35 to 1.43 Å (C–C–C 118 to 121°)", "C2": "1 F at 1.33 Å and 2 C at 1.35 and 1.44 Å", "C3, C4 and C11": "3 C at 1.39 to 1.44 Å", "C5 and C6": "1 N at 1.16 Å and 1 C at 1.42 Å (N–C–C 175 to 178°)", "C12 and C13": "2 C at 1.38 to 1.42 Å (117 to 121° apart) and 1 Se at 1.88 to 1.89 Å", "H1, H2, H3, H4 and H5": "1 C at 1.08 to 1.09 Å", "N1 and N2": "1 C at 1.16 Å", "Se": "2 C at 1.88 and 1.89 Å (86° apart)", "F": "1 C at 1.33 Å"}, "lowest_mixture_of_other_formulas": [{"formula": "C", "share_of_atoms": 0.568}, {"formula": "NH4F", "space_group": "P-43m", "share_of_atoms": 0.273, "formation_energy_eV_per_atom": -0.962, "structure_is_from": "our own calculations"}, {"formula": "C3H6N6", "space_group": "P2_1/c", "share_of_atoms": 0.114, "formation_energy_eV_per_atom": -0.23}, {"formula": "Se", "share_of_atoms": 0.045}], "energy_above_that_mixture_meV_per_atom": 394}, "measured": ["Measured at 295 K: a = 7.191 Å, b = 8.039 Å, c = 9.156 Å, α = 80.96°, β = 89.23° and γ = 88.73° (Sato et al., The Journal of Physical Chemistry C, 2017; COD 1545590). The relaxed volume is 6.5% smaller. In the measured cell, the relaxed fractional coordinates put every atom but H within 0.11 Å of its measured place, and every H within 0.27 Å. A measured place of H is often rough, above all where it was found with X-rays, which hardly see H and put it too near the atom that it is bonded to.", "Measured: volume 11.88 Å³/atom (295 K, diffraction)."], "notes_on_the_results": {"notes": ["DFT reaches this structure both by itself and after a learned potential has taken the relaxation's first steps. No distortion of lower symmetry was looked for, except any that an order of spins or orbitals brings, so the crystal may be unstable against one.", "With a gap as narrow as this crystal's, r²SCAN+rVV10 can put the wrong valley lowest, as it does in Ge.", "Its volume ends 7% smaller than in the measured structure from which it began. The calculation leaves out thermal and zero-point expansion.", "The strongest bonds, judged by their lengths, form separate C₁₄H₈Se₂ and C₁₂H₂N₄F₂ groups, and the shortest contact between those is H–F at 2.37 Å. Between atoms other than H it is F–F at 3.04 Å.", "The formation energy is relative to graphite, H₂ molecules, N₂ molecules, trigonal Se and F₂ molecules.", "The NH₄F in the mixture lies 11 meV per atom below a measured form, which is in space group P6_3mc (COD 2107259).", "No moments survive from a start with parallel spins.", "The band gap is indirect, from the zone-boundary point k = (0.5, 0, 0) to the zone-boundary point k = (0, 0.5, 0.5). The least direct gap lies at Γ. Here k is in the reciprocal axes of the conventional cell.", "In r²SCAN+rVV10, a gap as narrow as this crystal's is often half the real one, or less."]}, "run_times": {"relaxation_and_ground_state": ["The learned potential PET-MAD, first guess at the structure, which DFT may not use (44 atoms): 36 s on 4 vCPUs (AMD EPYC).", "r²SCAN+rVV10 single point, 2 runs (44 atoms, spin-polarised): 8 s (16 k-points) and 14 s (24 k-points) on 16 vCPUs (AMD EPYC).", "r²SCAN+rVV10 relaxation, 5 runs (44 atoms): from 14 s (48 k-points, 2 steps) to 49 s (36 k-points, 14 steps) on 16 vCPUs (AMD EPYC), summing to 2.1 min.", "r²SCAN+rVV10 single point with band energies, 3 runs (44 atoms, 48 k-points): from 14 s (bands at 15 k-points) to 21 s (bands at 156 k-points) on 16 vCPUs (AMD EPYC), summing to 54 s.", "Together these used 57 vCPU-minutes."]}}